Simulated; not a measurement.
{"formula": "NiCuZn2", "space_group": "Cmmm", "property": "optical response and colour of a metal", "method": {"name": "r²SCAN", "program": "dft", "known_error": "In our tests on 21 metals, its reflectance near 633 nm missed the measured one by 4 percentage points in the median, but by 19 to 28 in copper, TiN and AuAl₂, and in an earlier test by 38 in VN."}, "notes": ["The spectrum is that of independent particles, without local fields or spin–orbit coupling. The free electrons' damping isn't calculated, but taken as 0.1 eV. The transitions between bands are smeared by 0.1 eV, and their lifetimes, which would smooth peaks and dips, are left out.", "A reflectance is a flat surface's at normal incidence, and the colour is that of its mirror reflection in daylight. They and ε are means over polarisations. The film is free-standing and has that mean ε, and the sunlight is AM1.5G. The sphere is far smaller than the wavelength, and a value for a range is a mean over photon energy.", "r²SCAN puts the filled d bands of Cu too high, so any transitions from them begin too low, in a true metal by some tenths of an eV.", "The lowest plasmon is taken as the first energy at which ε₁ rises through zero with an ε₂ under 2, or under 5 if that zero is sharp. The strongest peak of energy loss can lie far higher. Over 8 eV ε₁ often grazes zero, so the plasmon can be many eV wide, and another zero could have counted. Its energy hasn't been tested against measurement."], "values": {"unscreened_plasma_energy_of_free_electrons_eV": 7.26, "least_unscreened_plasma_energy_over_polarisations_eV": 5.73, "polarisation_of_plasmon_and_onset": "along b", "lowest_plasmon_eV": 12.6, "interband_onset_eV": null, "reflectance_percent": {"450 nm": 51, "550 nm": 56, "633 nm": 62, "650 nm": 64}, "permittivity_at_633_nm": {"ε1": -7.3, "ε2": 14}, "interband_ε2": {"0.5 eV": 44, "0.75 eV": 35, "1 eV": 12, "1.25 eV": 12, "1.5 eV": 15, "2 eV": 14, "3 eV": 12, "5 eV": 8.6}, "plasmonic_quality_−ε1/ε2_at_633_nm": 0.51, "colour_CIELAB": {"L*": 80, "a*": 2, "b*": 5, "C*": 6}, "sunlight_absorbed_by_an_opaque_piece_percent": 31, "daylight_through_a_10_nm_film_percent": 31, "width_of_hyperbolic_range_eV": 0.0, "absorption_of_a_small_sphere_in_water_um2_per_um3": {"400 to 700 nm": 20, "700 to 1350 nm": 4.3}, "mean_interband_ε2_from_800_to_2500_nm": 22}, "structure": {"cell": {"a": 5.411, "b": 6.558, "c": 2.704}, "sites": [["Ni", "2a", 0, 0, 0], ["Cu", "2b", 0.5, 0, 0], ["Zn", "4f", 0.25, 0.25, 0.5]], "relaxed_in": "r²SCAN", "starting_structure": "a calculated one from the Alexandria database"}, "ground_state": {"method": "r²SCAN", "program": "dft", "energy_above_hull_meV_per_atom": 12, "magnetic_order": "none"}, "notes_on_the_results": {"notes": ["The free electrons' plasma energy is 7.26 eV (7.4 along a, 8.4 along b and 5.7 along c). The plasmon is given for light polarised along b, where the crystal conducts best. With the transitions between bands, the lowest plasmon lies at 12.60 eV, where that polarisation's ε₁ rises through zero and ε₂, with the free electrons' part, is 1.4.", "Up to 8 eV, the mean ε₂ of the transitions between bands has a local peak of 15 at 1.6 eV. For light polarised along b, the ε₂ of the transitions between bands is already over 1 at 0.3 eV, the lowest energy that is looked at, so no onset is given. A clear window, in which it stays under 1 just above the plasmon, is looked for only where the plasmon lies under 5 eV.", "At 633 nm, by axis, ε is −5.0 + 8.9i along a, −11 + 9.7i along b and −5.6 + 24i along c. Depending on the polarisation, it reflects 55% along a, 71% along b and 61% along c, a contrast of 16 points.", "The absorption of a small sphere of it in water has no strong, clear peak between 0.5 and 5 eV, but rises to 61 μm² per μm³ by 5 eV. The sphere's plasmon needs ε₁ near −3.5 and a small ε₂.", "From 4.45 eV to 4.82 eV, ε₁ is negative for one polarisation and positive for another, and that is the widest of several such stretches. But to count as hyperbolic it has to be larger in size than ε₂ in both, and no such range is 0.05 eV wide. Within that stretch it comes nearest at 4.60 eV, where ε is 0.68 + 8.0i along a, −2.7 + 8.2i along b and −1.1 + 8.0i along c."]}, "run_times": {"this_property": ["r²SCAN single point with independent-particle optics (4 atoms, 1,200 k-points, 300-point k-mesh for the optics, 54 bands, k·p interpolation between the k-points): 79 s on 4 vCPUs (Intel Xeon)."]}}